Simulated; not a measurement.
{"formula": "In2MoO6", "space_group": "P4_2/mnm", "property": "point defect", "of": {"defect": "Mo on In's site"}, "method": {"name": "HSE06 supercell at one k-point, with the atoms held where r²SCAN left them after a search in PBEsol, and corrected for its size", "program": "VASP 6.6.1, with our DFT code for the band gap and the permittivities, and pydefect 0.10.1 for the correction"}, "notes": ["Charges from +3 to +1 were calculated, in a supercell of 72 atoms whose images lie 9.6 Å apart. There, at one mean-value k-point, away from Γ, VASP relaxed ten defect structures with PBEsol, and then, with r²SCAN, the best at each charge that the defect held. A relaxation stops, often at its first step in the second functional, once it is predicted to gain under 4 meV more in the first or 8 meV in the second, and that gain is counted. One that runs out of steps may have up to 50 meV left. The size correction (after Kumagai and Oba) uses a static permittivity of 38 to 40 by axis.", "Where Mo has a partly filled d or f shell, its levels are less sure, since its structures and spins come from semilocal functionals, and a hybrid too can misplace such a shell.", "Only the nearest neighbours are listed, so longer bonds may be left out.", "The remaining notes are on the crystal's structure and ground state.", "The gap in r²SCAN is typically 20 to 30% too narrow, by our tests."], "caution": "Some of these results are doubtful; see the notes after them.", "values": {"host_band_gap_eV": 2.32, "stable_charges": null, "transition_levels": [{"charges": "+3/+2", "above_valence_band_eV": 1.96, "below_conduction_band_eV": 0.35}, {"charges": "+2/+1", "above_valence_band_eV": null, "below_conduction_band_eV": null}, {"charges": "+1/0", "above_valence_band_eV": null, "below_conduction_band_eV": null}]}, "structure": {"cell": {"a": 4.815, "c": 9.549}, "sites": [["In", "4e", 0, 0, 0.3354], ["Mo", "2a", 0, 0, 0], ["O", "4f", 0.2827, 0.2827, 0], ["O", "8j", 0.3118, 0.3118, 0.3505]], "relaxed_in": "r²SCAN", "starting_structure": "a calculated one from the Alexandria database"}, "ground_state": {"method": "r²SCAN", "program": "our DFT code", "energy_above_hull_meV_per_atom": 79, "magnetic_order": "none"}, "notes_on_the_results": {"notes": ["VASP then ran HSE06 on three of the defect's structures and on the perfect cell, with the atoms held. Those are the states that were stable in r²SCAN or might become so, with any other spin that lay lowest in PBEsol but that neither of the two could hold, and the hybrid hasn't tested any other charge. The valence-band top is the perfect cell's highest level, moved by r²SCAN's step from its k-point to the true top, and the gap of 2.3 eV is HSE06's by our DFT code.", "As the Fermi level rises through the gap, the defect's charge seems to go from +3 to +2, then +1, then 0. (+3/+2) lies 1.96 eV above the valence-band top and 0.35 eV below the conduction-band bottom. (+2/+1) isn't settled: at a charge of +1, a further electron may well be held like the one before it, but this method can't show by how much. (+1/0) isn't settled: at a charge of +1, a further electron may well be held like the one before it, but this method can't show by how much. It isn't known whether the defect can turn negative.", "Counting from the valence-band top, the study from r²SCAN's energies, in the same gap, has (+3/+2) at 1.83 eV; (+2/+1) not settled; (+1/0) not settled. That study's energy at a charge of +2 isn't plain r²SCAN's, whose self-interaction tends to spread a carrier. The trapped electron's energy is taken from its orbital, as calculated in the same structure without that carrier. Not all of that study's levels are settled.", "At a charge of +3, it has 6 O at 1.83 to 2.21 Å, where In had 6 O at 2.13 to 2.19 Å. At a charge of +2, with one unpaired electron and 81% of the atoms' spin on one Mo, it has 6 O at 1.85 to 2.15 Å, where In had 6 O at 2.13 to 2.19 Å.", "At a charge of +3, HSE06 leaves a force of 1.3 eV/Å, net of any in the perfect cell, on an atom, so that state might gain up to some tenths of an eV by relaxing. With self-interaction taken out, the study in r²SCAN traps an electron 0.49 eV from the conduction-band bottom, at a charge of +2. Methods can differ by half an eV or more on such a carrier, even on one structure."], "on_the_method": {"known_error": "This sort of defect wasn't checked systematically, but donors' levels deeper than 0.1 eV were 0.3 eV from measured ones on average, and anion vacancies' 0.5 eV."}}, "run_times": {"this_property": ["Our DFT code, r²SCAN single point (18 atoms, 75 k-points): 8 s on 4 vCPUs (Intel Xeon 6975P-C).", "Our DFT code, HSE06 single point (18 atoms, 64 k-points): 39 s on 16 vCPUs (AMD EPYC).", "Our DFT code, r²SCAN single point with band energies (18 atoms, 108 k-points, bands at 4 k-points): 12 s on 4 vCPUs (AMD EPYC).", "Our DFT code, r²SCAN DFPT Γ-point phonons, permittivity and Born charges with their ground state (18 atoms, 100 k-points, further k-points of its own for the field's response): 76 s on 16 vCPUs (AMD EPYC).", "pydefect, finite-size charge corrections, 22 runs: 2 to 3 s each on 4 vCPUs, summing to 49 s.", "Its runs, timed or not, include those on the perfect crystal, and the semilocal search for the defect's structures."]}}